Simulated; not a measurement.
{"formula": "Ba2PtZrO6", "space_group": "Fm-3m", "property": "point defect", "of": {"defect": "Nb on Zr's site"}, "method": {"name": "r²SCAN supercell at one k-point, searched from several starting structures in PBEsol, relaxed in VASP, given its energies by single points in our DFT code, corrected for its size, and set against HSE06's band edges", "program": "VASP 6.6.1 for the supercells' structures, with our DFT code for their energies, our DFT code for the band edges and the permittivity, and pydefect 0.10.1 for the correction", "known_error": "Twenty donors' levels were 0.15 eV from measured ones on average, but the seven deeper than 0.1 eV were 0.4 off and the worst 1.4; formation energies were 0.5 eV off for Schottky and Frenkel pairs, nearly all in halides, and a like calculation of neutral oxygen vacancies was 0.8 eV off. All those tests but the oxygen vacancies' had VASP's energies for the supercells, and not our DFT code's. The cells weren't relaxed again in our DFT code, which would usually change the energies only slightly. A capture's relaxation and emission peak are more sensitive to that."}, "notes": ["Charges from +1 to −1 were calculated, in a supercell of 60 atoms whose images lie 10.1 Å apart. There, at one mean-value k-point, away from Γ, VASP relaxed nine defect structures with PBEsol, and then, with r²SCAN, the best at each charge that the defect held. A relaxation stops, often at its first step in the second functional, once it is predicted to gain under 4 meV more in the first or 8 meV in the second, and that gain is counted. One that runs out of steps may have up to 50 meV left. The size correction (after Kumagai and Oba) uses a static permittivity of 19.7.", "Only the nearest neighbours are listed, so longer bonds may be left out. In such a compound of Pt, HSE06's gap may be too wide as well as too narrow, and the levels' depths err with it. The edges' error also passes into the formation energies of charged states, and of those with a shallow or localised carrier.", "The remaining notes are on the crystal's structure and ground state.", "In our tests on compounds of Rh, Ir, Pd, Pt or Au with oxygen or a halogen, the gap in r²SCAN was typically 30 to 50% narrower than HSE06's, which may itself be too wide.", "With spin–orbit coupling a gap in r²SCAN is usually too narrow, so it needn't be nearer the real one than the gap without."], "caution": "Some of these results are doubtful; see the notes after them.", "values": {"host_band_gap_eV": 3.31, "stable_charges": [1, 0], "further_charges_may_be_stable": true, "transition_levels": [{"charges": "+1/0", "above_valence_band_eV": 2.37, "below_conduction_band_eV": 0.95, "kind": "electron localised at the defect"}], "formation_energy_with_fermi_level_at_valence_band_top_eV": {"+1": -1.14, "0": 1.23}, "formation_energy_with_fermi_level_in_mid_gap_eV": 0.52, "growth_for_these_energies": {"favours_the_defect": "most", "chemical_potentials_from_elements_at_0_K_eV": {"Nb": -8.25, "Zr": -9.24}, "in_equilibrium_with": ["elemental Pt", "solid Ba₃Pt₂ZrO₉ (structure by analogy)", "solid Ba₅Nb₄O₁₅ from the Materials Project"]}, "unpaired_electrons": {"+1": 0, "0": 1}, "capture_of_a_carrier": {"charge_before": 0, "captures": "hole", "zero_phonon_line_eV": 2.37, "relaxation_energy_eV": 0.96, "mean_phonon_energy_meV": 80, "huang_rhys_factor": 12.1, "classical_barrier_to_nonradiative_capture_eV": 0.51, "emission_peak_if_radiative_eV": 1.4, "emission_width_at_300_K_eV": 0.68}}, "structure": {"cell": {"a": 8.211}, "sites": [["Ba", "8c", 0.25, 0.25, 0.25], ["Pt", "4a", 0, 0, 0], ["Zr", "4b", 0.5, 0.5, 0.5], ["O", "24e", 0.2464, 0, 0]], "relaxed_in": "r²SCAN", "starting_structure": "a calculated one from the Alexandria database"}, "ground_state": {"method": "r²SCAN", "program": "our DFT code", "energy_above_hull_meV_per_atom": 0, "magnetic_order": "none"}, "notes_on_the_results": {"notes": ["Aligned by the mean electrostatic potential, HSE06's valence-band top lies 0.90 eV below r²SCAN's, and its conduction-band bottom 0.47 eV above r²SCAN's, whose gap is 1.95 eV with the supercell's settings. These values leave out spin–orbit coupling, which narrows the ground state's gap by 0.12 eV. Unless it is said below, a deep level stays put while those edges move, so its depth changes by that edge's shift.", "The formation energies and levels are from single points in our DFT code with r²SCAN, at the same k-point, on the structures that VASP relaxed: the perfect cell's and the defect's at charges of +1 and 0, and also as the trapped electron distorts it. The elements' energies are our DFT code's too, as the chemical potentials are. The structures, the spins, the orbitals that decide which states count and the relaxation that follows a capture are VASP's. So are r²SCAN's own gap and band edges above, and the energy by which the perfect crystal traps a carrier, which therefore compares only roughly with the energies here.", "At the level (+1/0) the electron is localised on a single Pt (one with 6 O neighbours). Its energy is taken from the orbital that it fills, in the distorted cell with that orbital empty, since r²SCAN would spread it out, and moves with the conduction-band bottom from r²SCAN to HSE06. It isn't known whether the defect can turn negative, since no starting structure put a second electron into the first one's distortion.", "At a charge of +1, it has 6 O at 2.02 Å, where Zr had 6 O at 2.08 Å. At a charge of 0 the defect has the localised electron. 51% of its orbital is on one Pt, with 23% in all on two O nearby. The Pt's 6 bonds to O, of 2.02 to 2.06 Å, lengthen by between 0.02 and 0.18 Å.", "At a charge of 0 the defect can capture a hole from the valence-band top, which frees 2.37 eV. The atoms then move, by 1.7 amu^½ Å in mass-weighted distance, and give 0.96 eV to phonons, so the emission peaks at 1.40 eV. Of that relaxation, 0.25 eV is the correction for the cell's size, mostly for the ions' polarisation beyond it. The motion and its forces are only those within the cell. By the forces that set off that motion, the phonons' mean energy is 80 meV, and so the Huang–Rhys factor is 12. That makes the band 0.65 eV wide at half its height in the cold, and 0.68 eV at 300 K. The two states' parabolas cross 0.51 eV up, which is the classical barrier to capture without light. Any error in HSE06's gap passes into these energies. Stiff modes rule the phonons' mean energy, so the Huang–Rhys factor is a lower bound. This isn't the light of a transition within Nb's own d or f shells, which wasn't calculated. The hole is taken from its band's edge, though by this method it first traps itself in this crystal, by perhaps 0.27 eV, which would lower the zero-phonon line by as much. In our tests in GaN, this method's emission peaks were 0.15 to 0.9 eV too low.", "Where Nb has a partly filled d or f shell, its levels are less sure, since r²SCAN misplaces such a shell. At a charge of −1 the extra electrons spread widely from each of the search's usual starting structures that settled in PBEsol, whose conduction band lies too low. So three distorted starting structures were relaxed again at a k-point where that band lies 0.26 eV higher. None gave a settled structure with those electrons localised in the gap. A DX centre isn't ruled out.", "By this method an electron also traps itself in the perfect crystal, by 0.40 eV, so no more than the rest of its depth binds it to the defect.", "O₂ is taken as no richer than at 1000 K and 1 bar, and all else is at 0 K. With the Fermi level less than 1.14 eV above the valence-band top its energy is below zero, so it would form until it had pushed the Fermi level back."]}, "run_times": {"this_property": ["Our DFT code, HSE06 single point (10 atoms, 4×4×4 k-mesh): 10 s on 16 vCPUs (AMD EPYC).", "Our DFT code, r²SCAN single point with band energies (10 atoms, 5×5×5 k-mesh, bands at 4 k-points): 10 s on 4 vCPUs (Intel Xeon).", "Our DFT code, r²SCAN DFPT Γ-point phonons, permittivity and Born charges with their ground state (10 atoms, 5×5×5 k-mesh, further k-points of its own for the field's response): 25 s on 16 vCPUs (AMD EPYC).", "pydefect, finite-size charge corrections, 15 runs: 1 to 3 s each on 4 vCPUs, summing to 33 s.", "Our DFT code, r²SCAN single point, 4 runs (60 atoms, 1 k-point): from 49 s (charged cell) to 2.5 min on 4 vCPUs (Intel Xeon), summing to 6.8 min.", "Our DFT code, r²SCAN single point with band energies (10 atoms, 5×5×5 k-mesh, bands at 16 k-points): 15 s on 4 vCPUs (Intel Xeon).", "Its runs, timed or not, include those on the perfect crystal, and any on an element, but not those behind its hull of competing phases."]}}